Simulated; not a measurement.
{"step": "SiH2CH3* → CH3* + SiH2*", "face": "PtSi(011)", "about": "Part of a network of reactions for the thermal atomic layer deposition of PtSi on itself. The slab was cut from the crystal at rev-vdW-DF2's lattice (a = 5.657, b = 3.626, c = 5.967 Å), and is 8.2 Å thick, with its lowest 50% of atoms held and Si outermost. In rev-vdW-DF2 it had the lowest surface energy of 37 endings of 9 low-index faces that aren't polar, each in its smallest cell, at chemical potentials midway between those of the film's equilibria with its two neighbouring solids. In rev-vdW-DF2's tests of this slab with Cl, CO and an adatom, a finer k-mesh than the energies' moved an energy of adsorption by up to 0.02 eV (1.4%), and more held layers by 0.11 eV (9.7%), where the percentages are of those energies' mean size.", "method": "Plane-wave PAW DFT in our DFT code. rev-vdW-DF2 made the structures and vibrations, from starts that learned potentials proposed, and r²SCAN+rVV10, optB88-vdW and RPBE are single points on those structures. optB88-vdW is close kin to rev-vdW-DF2, so their agreement shows little, and RPBE has no dispersion, so it binds large fragments too weakly. A star marks what is adsorbed. Each fragment is alone in its cell on a clean face, where a film that grows is crowded and rough. Energies are electronic, with no zero-point energy unless they say so. The slab is Pt48Si48, with its lowest 48 atoms held, in a cell of 1.58 nm² by 25 Å, with a dipole correction. Its k-mesh is 2×2 shifted for structures and 2×2 shifted for energies, which are extrapolated from a Gaussian smearing of 0.2 eV. Each energy had a search for lower electronic states. rev-vdW-DF2's also tested for a magnet, and the other methods have spin only where it found one. Wavenumbers are with the slab held still, so by the reduced mass the stretch of a bond to one of its atoms is too low, by up to about half where that atom is much the lighter. Reactants and products are each at their lowest found, and apart, from runs that aren't among those timed here. Atoms count as bonded within 1.22 times the sum of their covalent radii plus 0.1 Å, and hollows of different stacking aren't told apart.", "search": "The learned potential PET-MAD began 18 scans and 40 guesses with the bonds half made, and refined the lowest, which it also tried at 24 other places. Another learned potential climbed from 32 copies of the lowest tops. DFT tried 3 of the lowest paths, and a lower one may exist. Moves between sites and conformers are taken to be faster than the step. One calculator jumped between all these structures, which is the likely cause of any warning on its trajectory's energy.", "known_errors": ["Against 15 barriers of small molecules on Ru, Rh, Ir and NiAl, derived from measurements (three are those of functionals that match molecular beams, one of them RPBE), the mean absolute error was 0.41 eV (46% of the mean size) in rev-vdW-DF2, 0.50 (55%) in r²SCAN+rVV10, 0.35 (39%) in optB88-vdW and 0.16 (18%) in RPBE. On average rev-vdW-DF2 put the 7 from the gas 0.56 eV (77%) too low, the 5 splittings on the surface 0.29 eV (31%) too low and the 3 recombinations 0.28 eV (22%) too high. In rev-vdW-DF2, 29 differences between them of over 0.2 eV (0.87 on average) were 58% off, and 86% had the right sign. So rev-vdW-DF2 missed our pass mark (0.2 eV and 25%, with differences under 50% off and 85% right in sign). RPBE met it. Trends between faces are barely tested. No measured case had a halogen, a precursor or a large ligand, or was on Mo or a silicide.", "A random 162 steps were searched again on PET-MAD alone, about three times as hard and from another seed. In rev-vdW-DF2 its top was over 0.1 eV lower (about 14% of a typical barrier) in 24, and that much higher in 11. Only 10 of the lower ones were converged saddles that lead to the products, and those were at most 0.5 eV lower.", "As a test of the program alone, VASP made r²SCAN+rVV10 single points on the same structures for 1099 steps of smaller fragments without spin. Its barriers differed from our DFT code's by a mean 0.004 eV (0.6% of their mean size), and by at most 0.03."], "outcome": "The top is a saddle that was converged on DFT's forces, with a negative curvature along its mode. DFT relaxations from its two sides gave the structures before and after it. Those could stop at 0.05 eV/Å, so either may be a shelf and no true minimum.", "top_above_the_reactants_eV": {"rev-vdW-DF2": 1.17, "r²SCAN+rVV10": 1.2, "optB88-vdW": 1.28, "RPBE": 1.37, "range": "0.20 eV, 16% of their mean size (0.11 eV without RPBE)"}, "reaction_energy_eV": {"rev-vdW-DF2": -0.33, "r²SCAN+rVV10": -0.45, "optB88-vdW": -0.26, "RPBE": -0.16, "range": "0.29 eV, 97% of their mean size (0.19 eV without RPBE)", "signs": "agree"}, "rates": {"about": "By transition-state theory, at kT/h over the highest in free energy of the top and the two sides, with no tunnelling, diffusion or count of equivalent paths. Where two fragments meet, a constant is per site, and is to be multiplied by both coverages. The adsorbate's atoms vibrate harmonically on a rigid slab, with imaginary modes and those under 50 cm⁻¹ raised to that, which understates the entropy of what is loosely bound.", "°C": [200, 300, 400], "forward": {"rev-vdW-DF2_zero_point_change_to_the_top_eV": -0.04, "rev-vdW-DF2_prefactor_over_the_top_at_300_°C_per_s": "1.1e+12", "log10_rate_constant_per_s": {"rev-vdW-DF2": [-0.1, 2.0, 3.5], "r²SCAN+rVV10": [-0.4, 1.8, 3.3], "optB88-vdW": [-1.2, 1.1, 2.7], "RPBE": [-2.2, 0.3, 2.1], "range": [2.1, 1.7, 1.4], "range_without_RPBE": [1.1, 0.9, 0.8]}}, "backward": {"rev-vdW-DF2_zero_point_change_to_the_top_eV": -0.02, "rev-vdW-DF2_prefactor_over_the_top_at_300_°C_per_s": "5.1e+12", "log10_rate_constant_per_s": {"rev-vdW-DF2": [-3.1, -0.4, 1.6], "r²SCAN+rVV10": [-4.8, -1.7, 0.4], "optB88-vdW": [-3.5, -0.6, 1.4], "RPBE": [-3.4, -0.6, 1.4], "range": [1.7, 1.3, 1.2], "range_without_RPBE": [1.7, 1.3, 1.2]}}}, "in_rev-vdW-DF2": {"apart": {"SiH2CH3*": "Si to 1 Si", "CH3*": "C to 1 Si", "SiH2*": "Si to 1 Pt and 1 Si"}, "along_the_path": {"before": {"eV_against_the_top_on_the_structures_mesh": -0.61, "parting_C1–Si5_Å": 1.89, "bonded": "Si to 1 Pt"}, "top": {"eV_against_the_top_on_the_structures_mesh": 0.0, "parting_C1–Si5_Å": 2.08, "bonded": "C to 1 Si; Si to 1 Pt and 1 Si"}, "after": {"eV_against_the_top_on_the_structures_mesh": -1.46, "parting_C1–Si5_Å": 3.86, "bonded": "C to 1 Si; Si to 2 Pt and 1 Si"}}, "at_the_top": {"bonds_to_the_slab_Å": {"C1–Si(s)": [2.22], "Si5–Pt(s)": [2.39], "Si5–Si(s)": [2.64]}, "own_bonds_Å": {"C1–H2": 1.1, "C1–H3": 1.11, "C1–H4": 1.1, "C1–Si5": 2.08, "Si5–H6": 1.49, "Si5–H7": 1.49}, "bader_charge_e": 0.2, "bader_charges_e": {"C1": -0.81, "H2": 0.06, "H3": 0.08, "H4": 0.07, "Si5": 2.07, "H6": -0.63, "H7": -0.64}, "work_function_eV": {"clean": 5.07, "with_it": 4.61}, "d_band_centre_of_the_bonded_atoms_when_clean_eV": -3.52, "largest_move_of_a_slab_atom_Å": 0.19, "wavenumbers_cm-1": "165i 92 92 131 186 313 407 440 567 644 767 778 888 1210 1361 1378 2126 2156 2896 2929 3043", "structure_Å": "C1 0.00 0.00 2.12; H2 -1.05 0.17 2.39; H3 0.56 -0.31 3.02; H4 0.49 0.96 1.89; Si5 0.31 -1.97 1.52; H6 -0.54 -2.55 2.59; H7 1.75 -2.10 1.90; Si(s) -0.12 0.08 -0.10; Pt(s) -0.30 -2.26 -0.78"}}, "run_times": ["a search for a fragment's poses with the learned potential PET-MAD (103 atoms): 236 s on 16 vCPUs (Intel Xeon).", "a search for a step's saddles with the learned potential PET-MAD (103 atoms): 1,593 s on 16 vCPUs (Intel Xeon).", "rev-vdW-DF2 search for a saddle and its ends in our DFT code, with the learned potential PET-MAD choosing the steps (103 atoms): 1,106 s on 16 vCPUs (AMD EPYC).", "rev-vdW-DF2 relaxation of a slab in our DFT code (96 atoms): 43 s on 16 vCPUs (AMD EPYC).", "rev-vdW-DF2 single point on a slab in our DFT code, with a search for lower electronic states, 3 runs (96 to 103 atoms): 25 to 295 s each on 16 vCPUs (AMD EPYC).", "r²SCAN+rVV10 single point on a slab in our DFT code, with a search for lower electronic states, 2 runs (96 to 103 atoms): 137 to 181 s each on 16 vCPUs (AMD EPYC).", "optB88-vdW single point on a slab in our DFT code, with a search for lower electronic states, 2 runs (96 to 103 atoms): 42 to 48 s each on 16 vCPUs (AMD EPYC).", "RPBE single point on a slab in our DFT code, with a search for lower electronic states, 2 runs (96 to 103 atoms): 25 to 47 s each on 16 vCPUs (AMD EPYC, Intel Xeon).", "searches for saddles and their ends with a learned potential, and not DFT (103 atoms): 7 s on one shared H100.", "rev-vdW-DF2 force constants of an adsorbate by finite differences in our DFT code, 2 runs (103 atoms): 369 to 838 s each on 16 vCPUs (AMD EPYC, Intel Xeon)."]}